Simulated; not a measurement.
{"formula": "CrFe3", "space_group": "Fm-3m", "property": "band gap", "method": {"name": "HSE06, without phonons or spin–orbit coupling", "program": "dft", "known_error": "In our tests HSE06 closed several narrow gaps, of up to 0.3 eV, and an optical one of 0.75 eV. A zero can also be false where the real crystal has a lower symmetry."}, "notes": ["The remaining notes are on the crystal's structure and ground state.", "r²SCAN puts the magnetic metals Cr, Fe and Co too low in energy beside many of their compounds, so one that has been made can seem unstable, most of all where that element is among its competing phases.", "r²SCAN can give a metal moments that are too large, or that the real one lacks, and can choose the wrong order."], "caution": "The crystal's structure or ground state is in some doubt; see the notes after the results.", "structure": {"cell": {"a": 5.759}, "sites": [["Cr", "4a", 0, 0, 0], ["Fe", "4b", 0.5, 0.5, 0.5], ["Fe", "8c", 0.25, 0.25, 0.25]], "relaxed_in": "r²SCAN", "starting_structure": "a calculated one from the Open Quantum Materials Database"}, "values": {"band_gap_eV": 0.0}, "ground_state": {"method": "r²SCAN", "program": "dft", "energy_above_hull_meV_per_atom": 140, "band_gap_eV": 0.0, "magnetic_order": "ferrimagnetic"}, "notes_on_the_results": {"notes": ["Neither spin has a gap at the Fermi level in HSE06.", "The remaining notes are on the crystal's structure and ground state.", "Another structure of this formula, one from Alexandria in space group Cmmm, lies 20 meV per atom below the crystal."]}, "run_times": {"this_property": ["HSE06 single point with band energies (4 atoms, 7×7×7 k-mesh, bands at 7 k-points, spin-polarised): 19 s on 16 vCPUs (Intel Xeon).", "HSE06 single point (4 atoms, 7×7×7 k-mesh, spin-polarised): 17 s on 16 vCPUs (Intel Xeon).", "Together these used 9.6 vCPU-minutes."]}}